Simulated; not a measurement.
{"formula": "CuSe", "space_group": "P6_3/mmc", "property": "relaxed structure and ground state", "method": {"name": "r²SCAN+D4", "program": "dft", "in_general": "The crystal is relaxed with density functional theory in a plane-wave PAW code, using r²SCAN+D4, with spin. That is r²SCAN, a meta-GGA functional, with the D4 correction for dispersion forces. DFT starts from a learned potential's guess (PET-MAD or PET-OMat) where that lies near the starting structure, and from the starting structure too where the guess goes far. A few collinear magnetic orders are tried wherever a moment survives, and the relaxation keeps the starting symmetry unless such an order lowers it. All this is at 0 K, for perfectly ordered crystals, without zero-point energy, spin–orbit coupling or a Hubbard U. D4 adds an attraction between pairs of atoms, whose strength goes by their elements, their numbers of neighbours and their estimated charges, and a term for triples. For many elements the pairs' strength can change abruptly with the number of neighbours, which put steps of up to 40 meV per atom in the energies of their measured crystals as we scaled the cells. Such steps turned up with Be, Na, Mg, K, Ca, Cr, Mn, Fe, Co, Ni, Rb, Sr, Tc, Ru, Pd, In, Sn, Cs, Ba, Eu, Re, Os, Tl and Pb, though seldom with some of them. Smaller ones, of up to about 7 meV per atom, also turned up with some of the other elements, most often Mo and W."}, "structure": {"cell": {"a": 3.968, "c": 17.251}, "sites": [["Cu", "2c", "1/3", "2/3", 0.25], ["Cu", "4f", "1/3", "2/3", 0.6078], ["Se", "2d", "1/3", "2/3", 0.75], ["Se", "4e", 0, 0, 0.0695]], "relaxed_in": "r²SCAN+D4", "starting_structure": "a calculated one from the Materials Project", "before_relaxation": {"space_group": "P6_3/mmc", "cell": {"a": 4.021, "c": 17.485}, "sites": [["Cu", "2c", "1/3", "2/3", 0.25], ["Cu", "4f", "1/3", "2/3", 0.6077], ["Se", "2d", "1/3", "2/3", 0.75], ["Se", "4e", 0, 0, 0.0695]]}}, "values": {"volume_Å3_per_atom": 19.6, "density_g_per_cm3": 6.04, "formation_energy_eV_per_atom": -0.165, "band_gap_eV": 0.0, "magnetic_order": "none"}, "notes_on_the_results": {"notes": ["Relaxed CuSe: space group P6_3/mmc, 12 atoms in the primitive cell, 19.60 Å³ per atom, 6.04 g/cm³", "Neighbours: Cu1 has 3 Se at 2.29 Å [CuSe₃ trigonal plane]. Cu2 has 4 Se (3 at 2.38 and 1 at 2.45 Å) [CuSe₄ tetrahedron, angles 106 to 113°]. Se1 has 5 Cu (3 at 2.29 and 2 at 2.45 Å). Se2 has 3 Cu at 2.38 Å and 1 Se at 2.40 Å. The shortest Cu–Cu distance is 3.36 Å.", "Formation energy: −0.165 eV per atom, from fcc Cu (space group Fm-3m) and trigonal Se (space group P3_121).", "Magnetism: no moments. No lower state came from starting with parallel spins.", "Band gap (r²SCAN+D4): none, so it is a metal. Its electrons could fill whole bands, but these overlap the next by at least 1.58 eV. The density of states at the Fermi level, averaged over about 0.1 eV, is 0.28 per eV per atom."]}, "run_times": {"this_calculation": ["r²SCAN+D4 single point, 5 runs (12 atoms): from 18 s (162 k-points, light settings) to 42 s (162 k-points, spin-polarised, light settings) on 4 vCPUs, summing to 2.1 min.", "r²SCAN+D4 relaxation, 2 runs (12 atoms, 4 steps): 19 s (300 k-points) and 49 s (441 k-points) on 16 vCPUs.", "r²SCAN+D4 single point with band energies (12 atoms, 300 k-points, bands at 114 k-points): 9 s on 16 vCPUs (AMD EPYC).", "Together these used 29 vCPU-minutes."]}}